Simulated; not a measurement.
{"formula": "Ru5CuSi4", "space_group": "P4/mmm", "property": "electric field gradients and quadrupole couplings", "method": {"name": "r²SCAN", "program": "dft", "known_error": "In our tests on 74 crystals, 83 quadrupole couplings of various elements lay typically 10% from the measured ones, and within 25% four times in five, though small ones can be far off."}, "notes": ["The gradients are for atoms at rest. Vzz is the tensor's principal value of largest size. A coupling is the size of eQVzz/h, for the isotope's tabulated quadrupole moment Q (Stone, IAEA, INDC(NDS)-0833, 2021). A site's number counts its element's sites in the structure's order."], "caution": "Some of these results are doubtful; see the notes after them.", "values": {"sites": {"Ru1": {"Vzz_1e21_V_per_m2": -1.4, "asymmetry": 0.0, "isotope": "101Ru", "quadrupole_coupling_size_MHz": 15.6, "highest_NQR_line_MHz": 4.68}, "Ru2": {"Vzz_1e21_V_per_m2": -1.04, "asymmetry": 0.0, "isotope": "101Ru", "quadrupole_coupling_size_MHz": 11.6, "highest_NQR_line_MHz": 3.47}, "Ru3": {"Vzz_1e21_V_per_m2": 2.52, "asymmetry": 0.0, "isotope": "101Ru", "quadrupole_coupling_size_MHz": 28.1, "highest_NQR_line_MHz": 8.42}, "Cu": {"Vzz_1e21_V_per_m2": 0.83, "asymmetry": 0.0, "Vzz_axis": "along c (towards a neighbouring Si)", "isotope": "63Cu", "quadrupole_coupling_size_MHz": 4.4, "highest_NQR_line_MHz": 2.2}, "Si1": {"Vzz_1e21_V_per_m2": 0.16, "asymmetry": 0.0}, "Si2": {"Vzz_1e21_V_per_m2": -0.03}}}, "structure": {"cell": {"a": 2.906, "c": 14.733}, "sites": [["Ru", "1a", 0, 0, 0], ["Ru", "2g", 0, 0, 0.1957], ["Ru", "2g", 0, 0, 0.3896], ["Cu", "1d", 0.5, 0.5, 0.5], ["Si", "2h", 0.5, 0.5, 0.1003], ["Si", "2h", 0.5, 0.5, 0.3021]], "relaxed_in": "r²SCAN", "starting_structure": "a calculated one from the Alexandria database"}, "ground_state": {"method": "r²SCAN", "program": "dft", "energy_above_hull_meV_per_atom": 43, "magnetic_order": "none"}, "notes_on_the_results": {"notes": ["At Cu, a coarser mesh of k-points changes the gradient by 10%.", "By Löwdin's projections, Cu's d orbitals hold 9.66 electrons, and dxy + dx²−y² − (dxz + dyz)/2 − dz² is −0.01, with z along the axis of Vzz. These counts move charge from anions to cations, so they compare only between sites with like neighbours, and to about 0.03 electron. A positive imbalance makes Vzz more positive, but uneven p orbitals, which aren't counted, often outweigh it.", "At Ru1, Ru2, Ru3, Si1 and Si2, a coarser mesh of k-points may change the gradient by up to a quarter, or by 0.04 × 10²¹ V/m² where it is small.", "At Si2 the asymmetry comes out as 0.00. Only Vzz is given as a value, and it shows only that the gradient is near zero, since in a metal so small a one may be mostly the k-mesh's noise."]}, "run_times": {"this_property": ["r²SCAN single point with electric field gradients (10 atoms, 3,136 k-points): 21 s on 16 vCPUs (AMD EPYC).", "r²SCAN single point with electric field gradients (10 atoms, 1,452 k-points): 34 s on 4 vCPUs (AMD EPYC).", "r²SCAN single point (10 atoms, 864 k-points): 28 s on 4 vCPUs (AMD EPYC).", "Together these used 9.7 vCPU-minutes."]}}